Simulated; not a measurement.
{"formula": "CeIrSi", "space_group": "P2_13", "property": "electric field gradients and quadrupole couplings", "method": {"name": "r²SCAN", "program": "dft", "known_error": "These runs use the DFT code's usual PAW data, as the ground state did."}, "notes": ["The gradients are for atoms at rest. Vzz is the tensor's principal value of largest size. A coupling is the size of eQVzz/h, for the isotope's tabulated quadrupole moment Q (Stone, IAEA, INDC(NDS)-0833, 2021).", "Spin–orbit coupling is left out, which can move the gradients at and beside Ce and Ir. In our tests it moved some heavy elements' by next to nothing, and Bi's in Bi₂Se₃ by over half.", "The gradients are those of the magnetic state, whose order, uneven filling of the orbitals or slight distortion can give a site a gradient or an asymmetry that the structure's symmetry forbids. Where it makes a site's atoms differ, the largest is given. An NQR line leaves out the hyperfine field of that order, which would split it.", "The remaining notes are on the crystal's structure and ground state.", "r²SCAN leaves the 4f electron of trivalent Ce at the Fermi level, which can make an insulator a metal. A partly filled 4f shell has several states in r²SCAN, and a calculation can end in one that is up to 0.1 eV per atom above the lowest.", "r²SCAN can give a metal moments that are too large, or that the real one lacks, and can choose the wrong order."], "caution": "Some of these results are doubtful; see the notes after them.", "values": {"sites": {"Ce": {"Vzz_1e21_V_per_m2": null}, "Ir": {"Vzz_1e21_V_per_m2": 36.8, "asymmetry": 0.0, "Vzz_axis": "along ⟨111⟩", "isotope": "191Ir", "quadrupole_coupling_size_MHz": 727, "highest_NQR_line_MHz": 363}, "Si": {"Vzz_1e21_V_per_m2": 4.7, "asymmetry": 0.0}}}, "structure": {"cell": {"a": 6.344}, "sites": [["Ce", "4a", 0.1179, 0.1179, 0.1179], ["Ir", "4a", 0.8182, 0.8182, 0.8182], ["Si", "4a", 0.4103, 0.4103, 0.4103]], "relaxed_in": "r²SCAN", "starting_structure": "a measured one from the Crystallography Open Database"}, "ground_state": {"method": "r²SCAN", "program": "dft", "energy_above_hull_meV_per_atom": 0, "magnetic_order": "antiferromagnetic", "kind_of_order_is_decided_in_this_method": false}, "notes_on_the_results": {"notes": ["In 10²¹ V/m², Vzz comes out as +2.66 (asymmetry 0.07) at Ce. That isn't given as a value, since the f shell may be partly filled, and this calculation can't be relied on for which of its orbitals are filled.", "Among the atoms of Ir, Vzz lies along 4 different directions.", "By Löwdin's projections in the DFT code, Ir's d orbitals hold 8.14 electrons, and dxy + dx²−y² − (dxz + dyz)/2 − dz² is −0.18, with z along the axis of Vzz. These counts move charge from anions to cations, so they compare only between sites with like neighbours, and to about 0.03 electron. A positive imbalance makes Vzz more positive, but uneven p orbitals, which aren't counted, often outweigh it.", "The gradient at Ir is less sure than the known error says.", "At Si, a coarser mesh of k-points may change the gradient by up to a quarter, or by 0.04 × 10²¹ V/m² where it is small.", "The remaining notes are on the crystal's structure and ground state.", "The magnetic order is undecided, since the lowest states are too close to rank with confidence."]}, "run_times": {"this_property": ["r²SCAN single point with electric field gradients (24 atoms, 392 k-points, spin-polarised): 4.0 min on 16 vCPUs (Intel Xeon).", "r²SCAN single point with electric field gradients on a coarser k-mesh as a check (24 atoms, 180 k-points, spin-polarised): 5.7 min on 16 vCPUs (Intel Xeon).", "r²SCAN single point (24 atoms, 216 k-points, spin-polarised): 32 min on 16 vCPUs (AMD EPYC).", "Together these used 11 vCPU-hours."]}}